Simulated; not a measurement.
{"material": "amorphous Zr₉₁La₉ oxide", "family": "optical oxide films and glasses", "design": {"base": "Zr", "second": "La", "second_percent": 9, "third": null, "third_percent": 0, "fourth": null, "fourth_percent": 0}, "nominal_atomic_percent": {"La": 3.05, "O": 66.16, "Zr": 30.8}, "method": "The learned potential PET-MAD-S 1.6 cooled 6 melts of about 100 atoms (starting temperature 3700 to 4300 K) at 82 to 250 K/ps, with its pressure corrected to DFT's, to 45% of their starting temperature, and then to 300 K in a few ps. r²SCAN+rVV10 then relaxed each glass's atoms and volume at 0 K. Springs kept the hot anions from pairing. So fast a quench leaves more disorder than a real glass has, and the composition may really crystallise or unmix. VASP then calculated the cells in r²SCAN+rVV10 at one k-point, without spin. A cell counts as relaxed if no force is over 0.15 eV/Å. A learned potential proposes how the ions follow a strain or a field, and directions in which it slides are pinned. That can leave one cell's modulus a fifth too high. The moduli are Voigt's averages, an upper bound. Neighbours are counted within 1.32 times the cation's usual distance to its three nearest anions, and their means are over the cations. The mean bond length averages each kind of bond's median. The formation energy is from the elements' crystals and molecules, whose runs had their own cutoff and k-meshes, with no correction. The electrons' responses are plain r²SCAN's. The spectrum is of independent electrons on a finer mesh, with the empty bands raised by HSE06's shift. Tauc's line is fitted where α is 30,000 to 200,000 per cm, and no gap is given where it ends well below the cells' lowest transitions. The index is at 633 nm, from ε∞ in a finite field, with that spectrum's dispersion.", "check_against_measurements": {"summary": "Against measurements on dense films and bulk glasses of oxides and oxynitrides, this method's mean error, and its root-mean-square error in a change, were: density 1% low and 5% (45 cases); Young's modulus 18% low and 21% (29 cases); index 1% high and 3% (34 cases); dielectric constant κ 3% low and 37% (76 cases); Tauc gap 13% low and 23% (31 cases, and 1 with no value). Over amorphous materials of all sorts, they were 1% high and 2% for 50 bond lengths, and 1% high and 13% for 53 coordination numbers. No formation energy or thermal conductivity was compared.", "properties": {"density": {"bar": "met", "least_change_taken_as_resolved": "12%"}, "Young's modulus": {"bar": "missed, with an error in a change of 21% (23% among films), against a bar of 11% and 64% for predicting no change", "least_change_taken_as_resolved": "26%"}, "refractive index": {"bar": "missed, with an error in a change of 4.1% among films, against a bar of 3.5% and 19% for predicting no change", "least_change_taken_as_resolved": "7%"}, "dielectric constant κ": {"bar": "missed, with an error in a change of 37% (45% among films), against a bar of 15% and 90% for predicting no change", "least_change_taken_as_resolved": "57%"}, "Tauc gap": {"bar": "missed, with an error in a change of 23%, against a bar of 9% and 39% for predicting no change", "least_change_taken_as_resolved": "26%"}, "mean bond length": {"bar": "missed, with an error in a change of 2.7% among films, against a bar of 2% and 22% for predicting no change", "least_change_taken_as_resolved": "4%"}, "mean coordination number": {"bar": "missed, with an error in a change of 13% (15% among films), against a bar of 10% and 69% for predicting no change", "least_change_taken_as_resolved": "17%"}}}, "known_limit": "In the comparison with measurements, five of nine films with much La or Zr had a calculated κ of 1.6 to 1.8 times the measured one, though two of LaLuO₃ had a third too little. So a rise in κ that comes from adding either may not be real.", "density_g_per_cm3": {"mean": 5.627, "standard_error": 0.039, "cells": 6}, "youngs_modulus_gpa": {"mean": 130.125, "standard_error": 8.183, "cells": 5}, "refractive_index": {"mean": 2.188, "standard_error": 0.005, "cells": 4}, "static_dielectric_constant": {"mean": 24.188, "standard_error": 0.623, "cells": 4}, "tauc_gap_ev": {"mean": 5.064, "standard_error": 0.046, "cells": 4}, "mean_coordination": {"mean": 6.644, "standard_error": 0.054, "cells": 6}, "mean_bond_length_angstrom": {"mean": 2.174, "standard_error": 0.008, "cells": 6}, "formation_energy_ev_per_atom": {"mean": -3.676, "standard_error": 0.008, "cells": 6}, "reuss_lower_bound_on_youngs_modulus_gpa": 116.549, "neighbours": {"La": {"O": {"number": 7.778, "median_distance_angstrom": 2.515}}, "O": {"La": {"number": 0.354, "median_distance_angstrom": 2.515}, "Zr": {"number": 3.043, "median_distance_angstrom": 2.135}}, "Zr": {"O": {"number": 6.533, "median_distance_angstrom": 2.135}}}, "spectrum": {"note": "Near and below the gap it includes the defect states that so fast a quench leaves.", "photon_energy_ev": [4.1, 4.6, 5.1, 5.6, 6.1, 6.6, 7.1, 7.6, 8.1], "epsilon_2": [0.0, 0.001, 0.046, 0.529, 1.888, 3.705, 5.245, 5.929, 5.968]}, "notes_on_the_results": {"remarks": ["2 of the 6 melts showed Bragg peaks at first, and ended amorphous only when cooled again, faster.", "Cell 1 gave no elastic constants. They came out unstable, which this method's noise can cause.", "HSE06's highest filled and lowest empty levels at Γ, which may be a defect's, lie 4.59, 5.00, 4.95, 5.04 eV apart in the cells. It puts the six levels on each side of the gap 1.12 eV further apart, on average, than r²SCAN does.", "Tauc's line is fitted to the cells' mean r²SCAN spectrum of independent electrons, raised by that much, where α is 30,000 to 200,000 cm⁻¹. α first reaches 10,000 cm⁻¹ at 5.25 eV and 100,000 cm⁻¹ at 5.80 eV.", "The cells' own indices are 2.195, 2.190, 2.195, 2.173, and those cells' mean density is 5.613 g/cm³."]}, "run_times": ["melt and quench on the learned potential PET-MAD-S 1.6 (with VASP's single points, to correct its pressure), 6 runs (98 to 103 atoms): 3,134 to 9,835 s each on 4 vCPUs (AMD EPYC, Intel Xeon).", "r²SCAN+rVV10 relaxation in VASP, 6 runs (98 to 103 atoms): 296 to 1,235 s each on 16 vCPUs (AMD EPYC, Intel Xeon).", "r²SCAN response to a field in VASP, 4 runs (98 to 103 atoms): 1,962 to 3,588 s each on 16 vCPUs (AMD EPYC, Intel Xeon).", "r²SCAN+rVV10 force constants in VASP, 4 runs (98 to 103 atoms): 579 to 871 s each on 16 vCPUs (AMD EPYC).", "r²SCAN+rVV10 elastic constants in VASP, with no result: 964 s on 16 vCPUs (AMD EPYC).", "HSE06 levels in VASP, 4 runs (98 to 103 atoms): 255 to 598 s each on 16 vCPUs (AMD EPYC).", "r²SCAN optical spectrum in VASP, 4 runs (98 to 103 atoms): 699 to 2,166 s each on 16 vCPUs (AMD EPYC, Intel Xeon).", "r²SCAN+rVV10 elastic constants in VASP, 5 runs (98 to 100 atoms): 1,048 to 1,892 s each on 16 vCPUs (AMD EPYC)."]}